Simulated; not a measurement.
{"material": "R-3m Sb(0001) on Pm-3m YPt₃(111)", "family": "joints between two conductors", "design": {"substrate": "YPt3", "film": "Sb", "fit": 1}, "method": "One abrupt interface between two stoichiometric slabs in vacuum, at 0 K, with the film strained to the substrate. Indices are on the axes of each space group's standard setting. Each crystal was relaxed beforehand in r²SCAN+rVV10 in VASP. The learned potential PET-MAD ranked its faces and endings, and with D3 chose the arrangement, and but for magnetic metals and some other magnets set the film's thinning and inner displacements and each slab's far face, which DFT holds as they are. r²SCAN+rVV10 in our DFT code (PAW, 480 eV, dipole correction) relaxed up to 6 Å on each side of the interface, and the same atoms of each slab alone, for up to three pairs of endings. The values are those of the pair with the highest work of separation less the cost of its two cuts, which is the potential's less what the bare slabs gain in DFT.", "check_against_measurements": {"summary": "The works were compared with published values for 30 pairs. The 6 pairs of solid elements, whose values rest on estimated surface energies, were 0.27 J/m² off (root mean square), but the 24 of a metal on a carbide, nitride or boride, mostly measured as liquid drops and then raised by 28% (the median by which the solid metals' calculated surface energies exceed their liquids' measured surface tensions), were 1.3 J/m² too high on average, and their differences hardly beat predicting none (1.15 against 1.26 J/m²). The work functions of 41 faces, nearly all of elements, were 0.31 eV off, and 0.11 eV too low on average. Works between other compounds, and the distance, are unchecked. About a fifth of the library was added after this comparison: most of its magnets, ordered alloys and semimetals, every crystal of over 24 atoms, and those with Pr, Nd or a noble gas.", "properties": {"work of separation": {"bar": "missed, with an error in a change of 1.18 J/m², against a bar of 0.45 and 1.44 for predicting no change", "least_change_taken_as_resolved": "1.45 J/m²"}, "contact potential": {"bar": "missed, with an error in a change of 0.41 eV, against a bar of 0.30 and 0.82 for predicting no change", "least_change_taken_as_resolved": "0.45 eV"}}}, "warnings": ["Nothing tests how far the two crystals would react in time, or whether this interface could be grown. Other faces, endings or oxygen contents can give very different values."], "caution": "Some of these results are doubtful; see the notes after them.", "substrate": {"formula": "YPt3", "space_group": "Pm-3m", "lattice_lengths_A": [4.088, 4.088, 4.088], "face": "(111)", "cells_in_the_ending": 1, "outer_planes_before_relaxing": "YPt₃, YPt₃ at 2.4 Å", "on_the_relaxed_bare_face": "each element's outermost atom lies at a depth of 0.0 Å for Y and 0.2 Å for Pt", "bare_work_function_eV": 4.39}, "film": {"formula": "Sb", "space_group": "R-3m", "lattice_lengths_A": [4.33, 4.33, 11.337], "face": "(0001)", "cells_in_the_ending": 1, "outer_planes_before_relaxing": "Sb, Sb at 1.5 Å", "note": "The lattice lengths are the unstrained crystal's, and the bare levels the strained film's.", "bare_work_function_eV": 4.37}, "fit": "7 cells of Sb(0001) on 4 of YPt₃(111), with [1-540] along [10-1], in 115.8 Å² and 136 atoms; the film is strained by +0.9% and +0.9% in the plane and −1.3% along its normal", "values": {"work_of_separation_J_per_m2": 1.78, "shortest_distance_across_A": 2.57, "contact_potential_eV": -0.02}, "standard_errors": {}, "definitions": {"work_of_separation_J_per_m2": "The energy to part the interface into two relaxed slabs, with the film still strained.", "shortest_distance_across_A": "The shortest distance between an atom of the substrate and one of the film.", "contact_potential_eV": "The film's work function less the substrate's, on the bare faces that join."}, "search": ["the learned potential PET-MAD, with D3's dispersion, relaxed 32 placings, and has a work of separation of 1.81 J/m² for this one", "YPt₃ ends, before relaxing and in one cell of its face, in YPt₃, YPt₃ at 2.4 Å", "Sb ends, before relaxing and in one cell of its face, in Sb, Sb at 1.5 Å"], "other_endings": [], "bonding": "shortest distance across 2.57 Å (Sb–Pt, the film's atom first); contacts within 1.17 times their covalent radii and 0.7 Å of both atoms' shortest: Sb–Pt 13.0 per nm² at 2.57–3.17 Å, Sb–Y 3.5 per nm² at 3.02–3.57 Å", "structure": {"cell_A": [[11.563, 0.0, 0.0], [-5.782, 10.014, 0.0], [0.0, 0.0, 38.4]], "symbols": "Y Pt Pt Pt Y Pt Pt Pt Y Pt Pt Pt Y Pt Pt Pt Y Pt Pt Pt Y Pt Pt Pt Y Pt Pt Pt Y Pt Pt Pt Y Pt Pt Pt Y Pt Pt Pt Y Pt Pt Pt Y Pt Pt Pt Y Pt Pt Pt Y Pt Pt Pt Y Pt Pt Pt Y Pt Pt Pt Y Pt Pt Pt Y Pt Pt Pt Y Pt Pt Pt Y Pt Pt Pt Sb Sb Sb Sb Sb Sb Sb Sb Sb Sb Sb Sb Sb Sb Sb Sb Sb Sb Sb Sb Sb Sb Sb Sb Sb Sb Sb Sb Sb Sb Sb Sb Sb Sb Sb Sb Sb Sb Sb Sb Sb Sb Sb Sb Sb Sb Sb Sb Sb Sb Sb Sb Sb Sb Sb Sb", "substrate_atoms": 80, "positions_from_the_learned_potential_A": [[-0.0, 3.34, 6.83], [4.35, 0.83, 7.06], [2.89, 3.36, 7.06], [1.44, 0.83, 7.06], [0.0, 0.0, 9.37], [1.43, 2.52, 9.36], [-2.89, 9.99, 9.36], [-1.43, 2.52, 9.36], [2.89, 1.67, 11.71], [-1.45, 4.17, 11.71], [0.0, 1.67, 11.71], [1.45, 4.17, 11.71], [0.01, 3.34, 14.06], [4.35, 0.79, 14.09], [2.89, 3.34, 14.05], [1.43, 0.82, 14.09], [5.77, 10.01, 16.63], [1.48, 2.5, 16.46], [2.88, 0.07, 16.43], [10.03, 2.45, 16.33], [-2.89, 8.35, 6.83], [1.46, 5.84, 7.06], [-0.0, 8.36, 7.06], [-1.46, 5.84, 7.06], [-2.89, 5.01, 9.37], [-1.46, 7.52, 9.36], [-0.0, 4.99, 9.36], [-4.32, 7.53, 9.36], [-0.0, 6.68, 11.71], [-4.34, 9.18, 11.71], [-2.89, 6.68, 11.71], [-1.45, 9.18, 11.71], [-2.89, 8.34, 14.06], [1.45, 5.85, 14.05], [-0.0, 8.36, 14.1], [-1.49, 5.85, 14.09], [-2.87, 4.99, 16.62], [-1.38, 7.47, 16.42], [0.01, 5.04, 16.38], [7.18, 7.49, 16.42], [5.78, 3.34, 6.83], [10.13, 0.83, 7.06], [8.67, 3.36, 7.06], [7.22, 0.83, 7.06], [5.78, 0.0, 9.37], [7.21, 2.52, 9.36], [2.89, 9.99, 9.36], [4.35, 2.52, 9.36], [8.67, 1.67, 11.71], [4.34, 4.17, 11.71], [5.78, 1.67, 11.71], [7.23, 4.17, 11.71], [5.78, 3.34, 14.07], [10.16, 0.81, 14.04], [8.66, 3.38, 14.05], [7.19, 0.8, 14.05], [-0.0, 10.01, 16.64], [7.3, 2.45, 16.34], [8.67, 0.08, 16.34], [4.29, 2.48, 16.37], [2.89, 8.35, 6.83], [7.24, 5.84, 7.06], [5.78, 8.36, 7.06], [4.33, 5.84, 7.06], [2.89, 5.01, 9.37], [4.32, 7.52, 9.36], [5.78, 4.99, 9.36], [1.46, 7.53, 9.36], [5.78, 6.68, 11.71], [1.45, 9.18, 11.71], [2.89, 6.68, 11.71], [4.34, 9.18, 11.71], [2.89, 8.33, 14.07], [7.25, 5.83, 14.1], [5.81, 8.38, 14.09], [4.35, 5.83, 14.06], [2.9, 5.01, 16.4], [4.38, 7.49, 16.38], [5.78, 5.04, 16.54], [1.43, 7.48, 16.48], [7.8, 3.98, 31.57], [6.15, 2.07, 30.09], [8.63, 1.59, 27.78], [1.19, 9.7, 26.31], [6.15, 2.07, 24.07], [8.62, 1.59, 22.56], [8.09, 4.3, 19.94], [5.87, 3.06, 18.42], [3.67, 2.54, 31.57], [2.02, 0.64, 30.09], [4.5, 0.16, 27.78], [-2.94, 8.27, 26.31], [2.02, 0.64, 24.07], [4.54, 0.11, 22.58], [3.79, 2.55, 20.59], [2.42, 0.55, 18.94], [1.19, 9.7, 31.57], [-0.46, 7.79, 30.09], [2.02, 7.31, 27.78], [0.37, 5.41, 26.31], [-0.46, 7.79, 24.07], [1.98, 7.31, 22.57], [0.8, 9.81, 19.95], [-0.67, 7.54, 18.92], [-0.46, 1.11, 31.57], [3.67, 9.22, 30.09], [6.15, 8.74, 27.78], [4.5, 6.84, 26.31], [3.67, 9.22, 24.07], [6.16, 8.81, 22.59], [-0.29, 0.77, 19.94], [3.01, 8.53, 18.42], [-2.94, 8.27, 31.57], [6.97, 6.36, 30.09], [-2.11, 5.88, 27.78], [7.8, 3.98, 26.31], [6.98, 6.36, 24.07], [-2.17, 5.86, 22.59], [-2.95, 8.23, 20.57], [6.8, 6.67, 18.86], [0.37, 5.41, 31.57], [-1.28, 3.5, 30.09], [1.19, 3.02, 27.78], [-0.46, 1.11, 26.31], [-1.28, 3.5, 24.07], [1.22, 2.98, 22.55], [0.31, 5.33, 20.58], [-0.23, 3.3, 18.4], [4.5, 6.84, 31.57], [2.85, 4.93, 30.09], [5.32, 4.45, 27.78], [3.67, 2.54, 26.31], [2.85, 4.93, 24.07], [5.34, 4.49, 22.56], [4.44, 6.94, 20.59], [2.85, 4.93, 19.41]], "relaxed_positions_A": [[-0.0, 3.34, 6.83], [4.35, 0.83, 7.06], [2.89, 3.36, 7.06], [1.44, 0.83, 7.06], [0.0, 0.0, 9.37], [1.43, 2.52, 9.36], [-2.89, 9.99, 9.36], [-1.43, 2.52, 9.36], [2.89, 1.67, 11.71], [-1.45, 4.17, 11.71], [0.0, 1.67, 11.71], [1.45, 4.17, 11.71], [0.01, 3.34, 14.07], [4.35, 0.8, 14.09], [2.88, 3.33, 14.05], [1.43, 0.83, 14.1], [5.77, 10.0, 16.57], [1.48, 2.49, 16.5], [2.89, 0.05, 16.43], [10.04, 2.45, 16.31], [-2.89, 8.35, 6.83], [1.46, 5.84, 7.06], [-0.0, 8.36, 7.06], [-1.46, 5.84, 7.06], [-2.89, 5.01, 9.37], [-1.46, 7.52, 9.36], [-0.0, 4.99, 9.36], [-4.32, 7.53, 9.36], [0.0, 6.68, 11.71], [-4.34, 9.18, 11.71], [-2.89, 6.68, 11.71], [-1.45, 9.18, 11.71], [-2.89, 8.34, 14.08], [1.44, 5.85, 14.05], [0.0, 8.35, 14.1], [-1.48, 5.84, 14.09], [-2.89, 5.0, 16.56], [-1.4, 7.47, 16.43], [0.0, 5.05, 16.37], [7.18, 7.48, 16.42], [5.78, 3.34, 6.83], [10.13, 0.83, 7.06], [8.67, 3.36, 7.06], [7.22, 0.83, 7.06], [5.78, 0.0, 9.37], [7.21, 2.52, 9.36], [2.89, 9.99, 9.36], [4.35, 2.52, 9.36], [8.67, 1.67, 11.71], [4.34, 4.17, 11.71], [5.78, 1.67, 11.71], [7.23, 4.17, 11.71], [5.77, 3.34, 14.07], [10.16, 0.82, 14.05], [8.65, 3.37, 14.05], [7.19, 0.8, 14.06], [-0.0, 10.01, 16.57], [7.3, 2.45, 16.33], [8.67, 0.07, 16.32], [4.29, 2.46, 16.37], [2.89, 8.35, 6.83], [7.24, 5.84, 7.06], [5.78, 8.36, 7.06], [4.33, 5.84, 7.06], [2.89, 5.01, 9.37], [4.32, 7.52, 9.36], [5.78, 4.99, 9.36], [1.46, 7.53, 9.36], [5.78, 6.68, 11.71], [1.45, 9.18, 11.71], [2.89, 6.68, 11.71], [4.34, 9.18, 11.71], [2.89, 8.33, 14.07], [7.23, 5.82, 14.1], [5.8, 8.37, 14.09], [4.35, 5.84, 14.05], [2.89, 5.0, 16.38], [4.37, 7.48, 16.37], [5.77, 5.04, 16.51], [1.42, 7.47, 16.48], [7.8, 4.02, 31.59], [6.15, 2.11, 30.11], [8.63, 1.63, 27.8], [1.2, 9.74, 26.33], [6.15, 2.11, 24.1], [8.63, 1.63, 22.58], [8.05, 4.29, 20.0], [5.87, 3.12, 18.37], [3.68, 2.59, 31.59], [2.02, 0.68, 30.11], [4.5, 0.2, 27.8], [-2.93, 8.31, 26.33], [2.02, 0.68, 24.1], [4.54, 0.16, 22.58], [3.84, 2.58, 20.58], [2.36, 0.66, 18.91], [1.2, 9.74, 31.59], [-0.46, 7.83, 30.11], [2.02, 7.36, 27.8], [0.37, 5.45, 26.33], [-0.46, 7.83, 24.1], [1.98, 7.36, 22.56], [0.88, 9.8, 20.03], [-0.62, 7.58, 18.91], [-0.45, 1.16, 31.59], [3.67, 9.26, 30.11], [6.15, 8.79, 27.8], [4.5, 6.88, 26.33], [3.67, 9.26, 24.1], [6.17, 8.83, 22.58], [-0.31, 0.85, 20.0], [2.99, 8.53, 18.38], [-2.93, 8.31, 31.59], [6.98, 6.4, 30.11], [-2.11, 5.92, 27.8], [7.8, 4.02, 26.33], [6.98, 6.4, 24.1], [-2.16, 5.9, 22.59], [-2.93, 8.3, 20.53], [6.84, 6.67, 18.89], [0.37, 5.45, 31.59], [-1.28, 3.54, 30.11], [1.2, 3.06, 27.8], [-0.46, 1.16, 26.33], [-1.28, 3.54, 24.1], [1.21, 3.02, 22.57], [0.31, 5.34, 20.57], [-0.25, 3.32, 18.37], [4.5, 6.88, 31.59], [2.85, 4.97, 30.11], [5.33, 4.49, 27.8], [3.67, 2.59, 26.33], [2.85, 4.97, 24.1], [5.35, 4.52, 22.57], [4.45, 6.99, 20.58], [2.86, 4.97, 19.4]], "largest_force_eV_per_A": 0.023}, "notes_on_the_results": {"warnings": ["Sb has few states at its Fermi level, which its faces, strain or doping can therefore move, and it's calculated without spin–orbit coupling."]}, "run_times": ["structure search with the learned potential PET-MAD and D3 (136 atoms): 262 s on 16 vCPUs (AMD EPYC).", "r²SCAN+rVV10 relaxation of a slab in our DFT code, 3 runs (56 to 136 atoms): 43 to 344 s each on 16 vCPUs (AMD EPYC, Intel Xeon).", "r²SCAN+rVV10 single point of a slab in our DFT code (136 atoms): 675 s on 60 vCPUs (Intel Xeon).", "r²SCAN+rVV10 single point of a slab in our DFT code, 2 runs (56 to 80 atoms): 140 to 183 s each on 16 vCPUs (AMD EPYC)."]}